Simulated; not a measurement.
{"formula": "Ba5Bi2OTe", "space_group": "P4/mmm", "property": "lattice thermal conductivity", "of": {"temperature_K": 300}, "method": {"name": "harmonic phonons by finite displacements in r²SCAN+rVV10", "program": "Our DFT code for the forces and phonopy 4.13 for the interpolation, with our own scripts for the force constants and sums", "known_error": "In our tests of r²SCAN, 11 of 136 crystals with a measured structure had an imaginary mode, and in 7 crystals whose lowest mode was at 20i to 73i cm⁻¹, VASP's lay within 9 cm⁻¹ of it."}, "notes": ["The vibrations are calculated without spin–orbit coupling, which can shift them with such heavy atoms.", "The remaining notes are on the crystal's structure and ground state.", "The ground state's two gaps alone don't show whether spin–orbit coupling has inverted the bands.", "Without spin–orbit coupling, the gap in r²SCAN+rVV10 of a compound of Pb, Bi or Po can be far wider than the real one, as it is in PbTe and Bi₂Te₃.", "With spin–orbit coupling a gap in r²SCAN+rVV10 is usually too narrow, unless the bands are inverted, so it needn't be nearer the real one than the gap without."], "caution": "Some of these results are doubtful; see the notes after them.", "values": {"conductivity_W_per_m_K": null}, "structure": {"cell": {"a": 5.224, "c": 12.808}, "sites": [["Ba", "1a", 0, 0, 0], ["Ba", "2e", 0, 0.5, 0.5], ["Ba", "2h", 0.5, 0.5, 0.2615], ["Bi", "2g", 0, 0, 0.2948], ["O", "1d", 0.5, 0.5, 0.5], ["Te", "1c", 0.5, 0.5, 0]], "relaxed_in": "r²SCAN+rVV10", "starting_structure": "a calculated one from the Alexandria database"}, "ground_state": {"method": "r²SCAN+rVV10", "program": "our DFT code", "energy_above_hull_meV_per_atom": 32, "magnetic_order": "none"}, "notes_on_the_results": {"notes": ["No conductivity was calculated, since the Boltzmann equation needs every phonon to be real.", "There are imaginary modes at 3 of the 6 wavevectors that were calculated. The lowest calculated mode is 34i cm⁻¹ at Γ. It has 52% of its kinetic energy on O and 47% on Ba, and moves the atoms mostly along c. O moves furthest. So the crystal would distort at 0 K, unless zero-point motion prevents it. Heat can make such a structure stable, which harmonic phonons can't show."]}, "run_times": {"this_property": ["Our DFT code, r²SCAN+rVV10 single point (9 atoms, 144 k-points): 22 s on 4 vCPUs (AMD EPYC).", "Our DFT code, r²SCAN+rVV10 single point, 33 runs: from 10 s (9 atoms, 144 k-points) to 46 s (18 atoms, 72 k-points) on 16 vCPUs (AMD EPYC), summing to 15 min.", "Our DFT code, r²SCAN DFPT permittivity and Born charges with their ground state (9 atoms, 100 k-points, 1,350-point k-mesh for the density and further k-points of its own for the field's response): 4.2 min on 16 vCPUs (AMD EPYC).", "phonopy, phonon spectrum and thermal properties from given force constants (9 atoms): 2 s on 4 vCPUs (AMD EPYC).", "phonopy, phonon density of states from given force constants (9 atoms): 2 s on 4 vCPUs (AMD EPYC).", "Together these used 5.2 vCPU-hours."]}}